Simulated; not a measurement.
{"formula": "Ba6IrPdAg2", "space_group": "R3", "property": "orbital make-up of the electronic states", "method": {"name": "r²SCAN, with Löwdin's projections of the states", "program": "our DFT code", "known_error": "In our tests on 61 crystals, our DFT code and VASP agreed within 0.05 eV on a centre and 1 point on a share nine times in ten, but another choice of orbitals often changes a share by 10 to 60% of itself, and typically moves a centre by 0.1 eV, or by 0.3 for an early metal's d and 0.7 for a metal's p."}, "notes": ["Our DFT code projects the states on free atoms' orbitals, made orthogonal by Löwdin's method, and our own script averages over energy, so counts and shares are approximate.", "A shell's centre is the mean energy of the middle 80% of its filled states, over all its element's atoms, and its marks are the means around their 10% and 90% points. Its count includes its share of the bonds, so a formally empty shell has one too.", "Energies are from the Fermi level, and states are counted down to −12 eV, or −17 for Ba 5p. A shell may have gaps between its marks, so its centre is a mean and needn't be a level. Weight in a distant band can pull a mark far out, and the centre too.", "Densities of states are of both spins, and are converged to about 5%, except beside narrow peaks and in dips. Those at the Fermi level are averaged over about 0.1 eV, so beside a steep edge they take in its tail.", "The rest of the states lies in shells that aren't named, such as most elements' outer s, or in no orbital, as between the atoms. Most metals' empty p shells aren't projected on, so their neighbours' counts and shares take in part of that weight.", "The empty d shell of Ba is projected on for the shares, and not for the counts.", "The d shell of Ba is wide enough to take in part of the neighbours' states, so its weight at the Fermi level can be too high.", "These states are calculated without spin–orbit coupling, which would split Ba 5p and Ir 5d."], "values": {"filled_shells": {"Ba 5p": {"electrons_per_atom": 6.0, "centre_eV": -14.11, "lower_mark_eV": -14.3, "upper_mark_eV": -13.9}, "Ir 5d": {"electrons_per_atom": 8.9, "centre_eV": -1.8, "lower_mark_eV": -2.1, "upper_mark_eV": -1.4}, "Pd 4d": {"electrons_per_atom": 9.7, "centre_eV": -2.66, "lower_mark_eV": -2.8, "upper_mark_eV": -2.4}, "Ag 4d": {"electrons_per_atom": 9.9, "centre_eV": -4.95, "lower_mark_eV": -5.0, "upper_mark_eV": -4.9}}, "states_at_the_fermi_level_per_eV_per_atom": 0.74, "mean_states_per_eV_per_atom_in_ranges_from_the_fermi_level": {"−1.5 to 0 eV": 0.47, "−0.3 to 0 eV": 0.74, "0 to 0.3 eV": 0.54, "0 to 1.5 eV": 0.98}, "shares_at_the_fermi_level_percent": {"Ba 5d": 61, "Ir 5d": 2, "Pd 4d": 1, "the rest": 36}, "states_at_the_fermi_level_per_eV_per_atom_of_its_element": {"Ba 5d": 0.74, "Ir 5d": 0.17, "Pd 4d": 0.06, "Ag 4d": 0.018}}, "structure": {"cell": {"a": 8.149, "c": 22.068}, "sites": [["Ba", "9b", 0.0043, 0.3822, 0], ["Ba", "9b", 0.0542, 0.7062, 0.8377], ["Ir", "3a", 0, 0, 0.2566], ["Pd", "3a", 0, 0, 0.7554], ["Ag", "3a", 0, 0, 0.0609], ["Ag", "3a", 0, 0, 0.5639]], "relaxed_in": "r²SCAN", "starting_structure": "a calculated one from the Alexandria database"}, "ground_state": {"method": "r²SCAN", "program": "our DFT code", "energy_above_hull_meV_per_atom": 74, "magnetic_order": "none"}, "notes_on_the_results": {"notes": ["Within 1.5 eV of the Fermi level the density of states, per eV and atom and averaged over about 0.1 eV, is highest (1.68) at the upper end of that range. Within 1.5 eV of the Fermi level it is lowest (0.004) at −0.90 eV."]}, "run_times": {"this_property": ["Our DFT code, r²SCAN single point with density of states, 2 runs (10 atoms, 6×6×6 k-mesh, 10×10×10 k-mesh for the density of states): 85 s to 3.1 min each on 16 vCPUs.", "Of these, the runs added for the analysis of the shells (methods run: r²SCAN) used 49 vCPU-minutes.", "Of these, the runs added for the analysis of the Fermi level (methods run: r²SCAN) used 23 vCPU-minutes.", "A calculation may also rest on runs that weren't added for it."]}}